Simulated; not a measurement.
{"formula": "CuMoC2O4NH5", "space_group": "P-1", "property": "magnetic ground state among collinear orders", "method": {"name": "r²SCAN", "program": "dft", "known_error": "On insulators without a U in our tests, it told rightly whether a magnet has a net moment or is an antiferromagnet in 124 of 135, missed measured ordered moments by 0.4 μB on average, and gave an order to 9 of 22 that really have none. Its competing phases and elements may have used one too. Put on one zero, their energies agreed within 0.13 meV per atom in nine of ten, but about one magnetic run in fifty ended in another state."}, "notes": ["The moments are spins alone, and a site's is that within a sphere whose radius is about 0.4 of its atom's shortest bond.", "A label such as O1 counts that element's sites, in the structure's order.", "r²SCAN binds monovalent Cu in oxides too weakly against divalent Cu and the metal, by about 0.1 eV for each Cu atom in our test against measurement. So it makes Cu₂O unstable against CuO and Cu, though the real one is stable."], "caution": "Some of these results are doubtful; see the notes after them.", "structure": {"cell": {"a": 5.589, "b": 6.809, "c": 9.21, "alpha": 100.68, "beta": 101.72, "gamma": 111.66}, "sites": [["N", "2i", 0.0539, 0.0123, 0.1629], ["H", "2i", 0.1103, 0.8849, 0.1636], ["H", "2i", 0.1968, 0.3165, 0.1155], ["H", "2i", 0.2772, 0.9334, 0.9318], ["H", "2i", 0.3603, 0.1943, 0.8979], ["H", "2i", 0.4477, 0.2281, 0.1833], ["Cu", "2i", 0.0642, 0.118, 0.3813], ["Mo", "2i", 0.1999, 0.6632, 0.3896], ["C", "2i", 0.2237, 0.0732, 0.9402], ["C", "2i", 0.2444, 0.1739, 0.1071], ["O", "2i", -0.0041, 0.6267, 0.6444], ["O", "2i", 0.0032, 0.8269, 0.4168], ["O", "2i", 0.2786, 0.6978, 0.2215], ["O", "2i", 0.5002, 0.761, 0.5374]], "relaxed_in": "r²SCAN", "starting_structure": "a measured one from the Crystallography Open Database"}, "values": {"magnetic_order": "antiferromagnetic", "kind_of_order_is_decided_in_this_method": true, "net_moment_μB_per_formula_unit": 0.0, "site_moments_μB": {"N": [0.04, -0.04], "Cu": [0.64, -0.64], "O1": [0.05, -0.05]}, "list_of_orders": [{"order": "the ground state's order (spins opposed in all of the Cu–Cu pairs at 2.97 Å, none at 5.33 Å, all at 5.59 Å and all at 6.74 Å)", "energy_meV_per_magnetic_atom": -12.5}, {"order": "spins opposed in all of the Cu–Cu pairs at 2.97 Å, all at 5.33 Å, none at 5.59 Å and all at 6.74 Å", "energy_meV_per_magnetic_atom": -12.2}, {"order": "spins opposed in all of the Cu–Cu pairs at 2.97 Å, none at 5.33 Å, none at 5.59 Å and all at 6.74 Å", "energy_meV_per_magnetic_atom": -9.9}, {"order": "spins opposed in all of the Cu–Cu pairs at 2.97 Å, all at 5.33 Å, all at 5.59 Å and all at 6.74 Å", "energy_meV_per_magnetic_atom": -9.7}, {"order": "parallel spins", "energy_meV_per_magnetic_atom": 0}]}, "ground_state": {"method": "r²SCAN", "program": "dft", "energy_above_hull_meV_per_atom": 150}, "notes_on_the_results": {"notes": ["By their coarse meshes of k-points, the list's energies can be several meV off.", "Spins are opposed in all of the Cu–Cu pairs at 2.99 Å. The spins form (1 0 −2) layers 1.5 to 2.3 Å apart, two up and two down.", "This is the lowest state found from 17 collinear starts. The list's distances and energies, per Cu, are from rougher runs with fewer k-points, on the structure relaxed from parallel spins. With the two compared states relaxed and with the full k-points, this state lies 13.6 meV per Cu below parallel spins. The list leaves out further states, from −7.8 up.", "Without a U, the gap in r²SCAN of a compound with moments on an open d shell can be several times too narrow."]}}